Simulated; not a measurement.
{"formula": "K3AgPu2O9", "space_group": "P-3m1", "property": "band gap", "method": {"name": "HSE06, without phonons or spin–orbit coupling", "program": "dft", "known_error": "We have no test on such magnets, and in our tests on four magnetic dioxides of actinides HSE06 missed the measured gap by 0.3 eV on average."}, "notes": ["Spin–orbit coupling, which is left out, splits a partly filled f shell, and may change this gap markedly.", "The remaining notes are on the crystal's structure and ground state.", "A partly filled 5f shell has several states in r²SCAN, and a calculation can end in one that is up to 0.1 eV per atom above the lowest, with another gap and another ranking of the magnetic orders.", "r²SCAN puts the filled 5f levels of plutonium too high and the empty ones too low, so the real gap may be much wider than r²SCAN's, as it was by 1.5 to 2 eV in our tests of three dioxides.", "r²SCAN can choose the wrong magnetic order, or give one to a crystal that really has none."], "caution": "The crystal's structure or ground state is in some doubt; see the notes after the results.", "structure": {"cell": {"a": 5.972, "c": 7.392}, "sites": [["K", "1a", 0, 0, 0], ["K", "2d", "1/3", "2/3", 0.35], ["Ag", "1b", 0, 0, 0.5], ["Pu", "2d", "1/3", "2/3", 0.8362], ["O", "3e", 0.5, 0, 0], ["O", "6i", 0.1804, 0.8196, 0.6875]], "relaxed_in": "r²SCAN", "starting_structure": "a calculated one from the Alexandria database"}, "values": {"band_gap_eV": 2.04, "gap_type": "indirect", "valence_top_at": "M", "conduction_bottom_at": "A", "least_direct_gap_eV": 2.1, "least_direct_gap_at": "A", "band_gap_with_spin_orbit_eV": null}, "ground_state": {"method": "r²SCAN", "program": "dft", "energy_above_hull_meV_per_atom": 37, "band_gap_eV": 0.98, "band_gap_with_spin_orbit_eV": 0.79, "magnetic_order": "antiferromagnetic"}, "notes_on_the_results": {"notes": ["HSE06 with spin–orbit coupling isn't set up here for magnets. The change that the coupling makes in r²SCAN would leave a gap of 1.85 eV, but what it does to this partly filled shell there needn't hold in HSE06.", "The remaining notes are on the crystal's structure and ground state.", "The ground state's moments on plutonium are the spins alone, without the orbital moments that spin–orbit coupling brings. The real moments on plutonium, and their order, may be quite different, or they may vanish."]}, "run_times": {"this_property": ["HSE06 single point with band energies, 2 runs (15 atoms, 36 k-points, bands at 3 k-points, spin-polarised): 3.0 to 3.5 min each on 16 vCPUs (Intel Xeon).", "PBEsol+U single point, 2 runs (15 atoms, 18 k-points, spin-polarised): 19 to 21 s each on 4 vCPUs (Intel Xeon).", "PBEsol+U search for the lowest filling of the orbitals (15 atoms, 18 k-points, spin-polarised, light settings): 35 s on 4 vCPUs (Intel Xeon).", "Together these used 1.8 vCPU-hours."]}}